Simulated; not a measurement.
{"formula": "LiLa4RhO8", "space_group": "Cmmm", "property": "magnetic ground state among collinear orders", "method": {"name": "r²SCAN", "program": "dft", "known_error": "On insulators without a U in our tests, it told rightly whether a magnet has a net moment or is an antiferromagnet in 124 of 135, missed measured ordered moments by 0.4 μB on average, and gave an order to 9 of 22 that really have none. Its competing phases and elements may have used any of our builds. Put on one zero, their energies agreed within 0.13 meV per atom in nine of ten, but about one magnetic run in fifty ended in another state."}, "notes": ["The moments are spins alone, and a site's is that within a sphere whose radius is about 0.4 of its atom's shortest bond. That holds only a third to three quarters of a 4d or 5d ion's spin.", "A label such as O2 counts that element's sites, in the structure's order."], "caution": "Some of these results are doubtful; see the notes after them.", "values": {"magnetic_order": "antiferromagnetic", "kind_of_order_is_decided_in_this_method": true, "net_moment_μB_per_formula_unit": 0.0, "site_moments_μB": {"Rh": [1.05, -1.05], "O2": [0.14, -0.14]}, "list_of_orders": [{"order": "the ground state's order (spins opposed in all of the Rh–Rh pairs at 5.70 Å, all at 5.75 Å and half at 6.90 Å)", "energy_meV_per_magnetic_atom": -11.9}, {"order": "spins opposed in none of the Rh–Rh pairs at 5.70 Å, all at 5.75 Å and half at 6.90 Å", "energy_meV_per_magnetic_atom": -7.5}, {"order": "spins opposed in all of the Rh–Rh pairs at 5.70 Å, none at 5.75 Å and none at 6.90 Å", "energy_meV_per_magnetic_atom": -3.7}, {"order": "spins opposed in all of the Rh–Rh pairs at 5.70 Å, none at 5.75 Å and all at 6.90 Å", "energy_meV_per_magnetic_atom": -3.6}, {"order": "parallel spins", "energy_meV_per_magnetic_atom": 0}]}, "structure": {"cell": {"a": 5.746, "b": 12.536, "c": 5.697}, "sites": [["Li", "2a", 0, 0, 0], ["La", "4i", 0, 0.3517, 0], ["La", "4j", 0, 0.1503, 0.5], ["Rh", "2c", 0.5, 0, 0.5], ["O", "8m", 0.25, 0.25, 0.2477], ["O", "8o", 0.2548, 0, 0.2592]], "relaxed_in": "r²SCAN", "starting_structure": "a calculated one, made by putting other elements into a structure from the Materials Project or the Crystallography Open Database and relaxing it with the learned potential PET-OMat"}, "ground_state": {"method": "r²SCAN", "program": "dft", "energy_above_hull_meV_per_atom": 17}, "notes_on_the_results": {"notes": ["By their coarse meshes of k-points, the list's energies can be several meV off.", "The crystal lies 17 meV per atom above another structure of this formula, one built by analogy with a form of LiLa₄NiO₈, in space group Cmmm too but with its atoms arranged differently.", "Spins are opposed in all of the Rh–Rh pairs at 5.70 Å and in all at 5.75 Å. The spins form alternating (111) layers, 3.9 Å apart.", "This is the lowest state found from seven collinear starts. The list's distances and energies, per Rh, are from rougher runs with fewer k-points, on the structure relaxed from parallel spins. With the full k-points, and relaxed only where that promised a gain, this state lies 11.9 meV per Rh below parallel spins. Relaxing this order promised next to no gain, so its structure is the one to which the parallel start relaxed. The list leaves out further states, from 0.0 up.", "Without a U, the gap in r²SCAN of a compound with moments on an open d shell can be several times too narrow.", "The ground state leaves out spin–orbit coupling, which is strong on Rh, and can change or remove the moments, and with them the order and any gap."]}}